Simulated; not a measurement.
{"step": "In• + HCl → In–Cl + H", "site": "a dangling bond on In, backed by two As and one O", "place": "0.3 Å into the InAs from interface 1, the upper cation-terminated (001) face of InAs under HfO₂", "stack": "HfO₂ on In-terminated InAs(001)", "series": ["a molecule that passivates one dangling bond and frees an H atom (at H100, a dangling bond on In, backed by two As and one O) in a stack of HfO₂ on In-terminated InAs(001), by the molecule"], "model": "The clean cell has 227 atoms and is 12.2 × 12.2 Å in the plane. It repeats 16 Å of InAs and 12 Å of amorphous HfO₂, with no vacuum. The cell is a periodic stack of 16 Å of InAs(001), at its own r²SCAN lattice in the plane, and 12 Å of amorphous HfO₂, of about 9.9 g/cm³. The channel's two faces have 35 In–O and 2 In–H bonds. The film has just enough oxygen to close every shell. The learned potentials NEP89 and PET-MAD melted the film and cooled it over about 160 ps, with restraints that kept the faces' chosen bonds, the layers and a small dipole, and kept it from crystallising. It was chosen from several such quenches for a clean gap and a weak field in the channel, in r²SCAN. r²SCAN made and undid 24 defects in it, to let it settle, and relaxed its atoms and its period. A real interface has many local structures, and this is only one model.", "method": "Plane-wave PAW DFT in our DFT code, with waves that fade out about a cutoff of 510 eV and end at 561, the one k-point (¼, ¼, ¼) and 0.01 eV of Gaussian smearing. A model of springs sketched routes for this step, with its possible partners and the sides from which they meet. A learned potential followed those, and proposed 2 routes. The meta-GGA r²SCAN took a single point at each one's top, and relaxed the ends of the lowest 1, with all atoms free in a fixed lattice. It ran a climbing-image nudged elastic band of five inner images on 1 of them. The screened hybrid HSE06 then relaxed that route's ends and band again. The values in the double range-separated hybrid HISS and the long-range corrected hybrid LC-ωPBE are single points on HSE06's structures. The values in r²SCAN+rVV10 and the GGA RPBE are single points on r²SCAN's structures. The periodic images of each stage's fitted dipole are removed by this study's own model of layered dielectrics. Every functional's start, top and end were solved with a search for lower electronic states. This is one step at one site of one model, and another mechanism can be lower. The energies have no vibrations, tunnelling or temperature.", "known_errors": "Against 10 measured activation energies of H₂'s reaction with dangling bonds and of the H's loss, with zero-point terms, HSE06 was 0.35 eV off on average (16% of their size). That missed our marks, but beat predicting no change between like cases. The others' mean misses were: HISS 0.36 eV (17%), r²SCAN 0.39 eV (18%). At the Si and Ge of a channel, its barriers counted from H₂ in the gas were on average 0.33 eV too low (21%), and its energies to free an H atom 0.48 eV too high (18%). Some of the measured barriers count from H₂ dissolved in the oxide, which could move that first error by 0.1 eV (6%) either way. Those are all in Si, SiGe, SiC or SiO₂, and no other material's, passivant's or step's energy was checked. In 162 cases drawn at random, a wider search from another seed found a top over 0.1 eV lower in r²SCAN for 11, by up to 1.05 eV (65% of its barrier). In 124 cases, VASP's r²SCAN barrier on the same structures differed by 0.01 eV on average (0.9%). A site alone was relaxed once from the clean stack's structure, with no search for lower forms. ", "notes": ["In HSE06 and r²SCAN the H that is given off ends bonded to In88 and Hf215, and not as a free atom.", "In HSE06 the program warned that an end may lie above its minimum, which would make the barrier from it too low.", "In r²SCAN the start lies under 0.03 eV below the top, and so is hardly a minimum.", "The two paths differ in whether In87–Cl228 changes, so some of the functionals' spread may come from that.", "In HSE06, HISS, LC-ωPBE, r²SCAN, r²SCAN+rVV10 and RPBE the end has a hole in the stack's own bands, or on atoms further from the site. Its energy then may depend on this thin cell, so no barrier or reaction energy uses it."], "conventions": "The reaction energy is the end's less the start's. Each is this route's own local minimum, with the reactants or the products side by side, and their lowest form can lie well under it. Atoms keep their numbers in the clean stack, but for added ones and the site's own H, which follow those, and z runs across the layers. Each near atom is given in one periodic image, so a bond may cross the cell's edge. An IAO charge is an atom's charge in our DFT code's intrinsic atomic orbitals.", "bonds_in_HSE06": {"broken": ["In88–O95", "Cl228–H229"], "formed": ["In87–Cl228", "In88–Cl228", "Hf215–H229"]}, "barrier_eV": {"HSE06": 0.09, "HISS": 0.11, "LC-ωPBE": 0.14, "r²SCAN": 0.02, "r²SCAN+rVV10": 0.02, "RPBE": 0.04}, "eV over the neutral dangling bond alone and HCl in the gas": {"start": {"HSE06": 1.06, "HISS": 0.96, "LC-ωPBE": 0.92, "r²SCAN": 0.74, "r²SCAN+rVV10": 0.4, "RPBE": 1.76}, "top": {"HSE06": 1.15, "HISS": 1.06, "LC-ωPBE": 1.06, "r²SCAN": 0.76, "r²SCAN+rVV10": 0.41, "RPBE": 1.8}}, "eV over the neutral passivated site alone and a free H atom": {"start": {"HSE06": -0.16, "HISS": -0.05, "LC-ωPBE": 0.07, "r²SCAN": -0.31, "r²SCAN+rVV10": -0.36, "RPBE": -0.13}, "top": {"HSE06": -0.08, "HISS": 0.06, "LC-ωPBE": 0.22, "r²SCAN": -0.28, "r²SCAN+rVV10": -0.35, "RPBE": -0.09}}, "reaction_energy_between_the_separated_parts_eV": {"HSE06": 1.22, "HISS": 1.0, "LC-ωPBE": 0.85, "r²SCAN": 1.04, "r²SCAN+rVV10": 0.76, "RPBE": 1.89}, "agreement_of_the_functionals": {"spread_of_the_barrier": "0.12 eV, or 133% of HSE06's barrier"}, "paths": {"HSE06": {"distance_along_it_angstrom": [0.0, 0.36, 1.08, 1.59, 2.15, 2.73, 3.67], "uncorrected_energy_eV": [0.0, 0.01, 0.09, -0.15, -0.23, -0.29, -0.29], "lengths_angstrom": {"In87–Cl228": [2.87, 2.85, 2.64, 2.46, 2.46, 2.5, 2.55], "In88–O95": [2.45, 2.77, 2.92, 2.91, 2.88, 2.79, 2.84], "In88–Cl228": [3.27, 3.2, 3.04, 3.09, 2.88, 2.72, 2.79], "Hf215–H229": [3.57, 3.55, 3.08, 2.82, 2.58, 2.49, 2.37], "Cl228–H229": [1.44, 1.44, 1.95, 2.5, 2.76, 2.89, 2.7]}}, "r²SCAN": {"distance_along_it_angstrom": [0.0, 0.34, 0.7, 1.08, 1.49, 1.91, 2.24], "uncorrected_energy_eV": [0.0, 0.01, 0.02, -0.11, -0.38, -0.49, -0.5], "lengths_angstrom": {"In88–O95": [2.43, 2.71, 2.86, 2.84, 2.86, 2.82, 2.74], "In88–Cl228": [3.25, 3.19, 3.12, 3.13, 3.0, 2.82, 2.78], "Hf215–H229": [3.5, 3.43, 3.2, 2.97, 2.66, 2.37, 2.26], "Cl228–H229": [1.48, 1.53, 1.77, 2.19, 2.51, 2.68, 2.69]}}}, "hydrogen's_vibrations_in_r²SCAN": {"moving_atoms_with_all_others_held": ["H229"], "harmonic_modes_per_cm": {"start": [391, 710, 1124], "top": [200, 464, 1181], "end": [599, 860, 1649]}, "note": "The top's unstable mode needs atoms that are held here, so it isn't among these, and the top's zero-point term keeps a mode too many.", "zero_point_energy_to_add_eV": {"barrier": {"H": -0.024, "D": -0.017}, "reverse_barrier": {"H": -0.078, "D": -0.055}, "reaction_energy": {"H": 0.055, "D": 0.039}}}, "electrons_in_HSE06": {"gap of InAs, eV": 0.25, "start": {"iao_charges": {"Cl228": -0.09, "H229": 0.08, "In88": 0.55}, "hirshfeld_spins": {"In88": 0.25, "Cl228": 0.19, "H229": 0.11, "As79": 0.09}, "localised orbitals over the valence edge of InAs": [{"eV": 0.1, "spin": "up", "filling": 1.0, "largest_shares": {"H229": 0.18, "Cl228": 0.13, "In88": 0.12, "As79": 0.11}}, {"eV": 1.17, "spin": "down", "filling": 0.0, "largest_shares": {"In88": 0.14, "H229": 0.14, "Cl228": 0.09, "As80": 0.07}}]}, "top": {"iao_charges": {"Cl228": -0.21, "H229": -0.04, "In88": 0.59}, "hirshfeld_spins": {"Cl228": 0.26, "H229": 0.18, "In88": 0.12, "As76": 0.11}, "localised orbitals over the valence edge of InAs": [{"eV": 0.33, "spin": "down", "filling": 0.0, "largest_shares": {"Cl228": 0.22, "H229": 0.22, "As76": 0.1, "In88": 0.07}}]}, "end": {"iao_charges": {"Cl228": -0.34, "H229": -0.2, "In88": 0.59}, "hirshfeld_spins": {"As76": 0.03, "As59": 0.03, "As44": 0.03, "As48": 0.03}}}, "ends_in_HSE06": {"start": [{"atom": "Cl228", "bonds_angstrom": {"H229": 1.438, "Hf130": 2.82}, "bond_angles_degrees": [96.2]}, {"atom": "H229", "bonds_angstrom": {"Cl228": 1.438, "In88": 1.978}, "bond_angles_degrees": [145.4]}, {"atom": "In88", "bonds_angstrom": {"H229": 1.978, "O91": 2.104, "O95": 2.446, "As80": 2.614, "As79": 2.955}}], "end": [{"atom": "Cl228", "bonds_angstrom": {"In87": 2.552, "In88": 2.793, "Hf130": 3.131}, "bond_angles_degrees": [96.8, 118.5, 140.9]}, {"atom": "H229", "bonds_angstrom": {"In88": 1.734, "Hf215": 2.369}, "bond_angles_degrees": [160.9]}, {"atom": "In88", "bonds_angstrom": {"H229": 1.734, "O91": 2.218, "As80": 2.649, "As79": 2.78, "Cl228": 2.793}}]}, "near_atoms_in_HSE06_angstrom": {"start": {"H229": [-0.33, -0.4, -0.34], "In88": [1.4, 0.15, -1.14], "Cl228": [-1.72, -0.66, -0.59], "O122": [-1.45, -0.41, 2.34], "O198": [-0.81, 2.05, 1.71], "O95": [2.5, -0.88, 0.78], "O136": [0.08, -2.74, 0.93], "O182": [1.75, 1.61, 1.85], "Hf215": [0.27, 0.68, 3.01], "Hf130": [-2.71, 1.06, 1.41], "O91": [2.87, 1.59, -0.7], "As79": [-0.65, 1.52, -2.76], "O224": [0.68, -1.49, 3.13], "Hf117": [-1.3, -2.49, 2.26], "O97": [-3.44, 1.7, -0.48], "Hf154": [3.62, 0.89, 1.04], "As80": [2.36, -1.71, -2.71], "O99": [-2.74, -3.05, 0.92], "In87": [-2.83, -3.21, -1.27], "O96": [-4.25, -0.23, 1.06], "As76": [-4.17, -1.36, -2.6], "In84": [-5.18, 0.46, -0.81]}, "top, those over 0.1 Å from the start": {"H229": [0.0, 0.0, 0.0], "In88": [1.16, 0.36, -1.36], "Cl228": [-1.58, -0.83, -0.78], "O95": [2.56, -0.94, 0.85], "As79": [-0.71, 1.63, -2.87], "As80": [2.27, -1.63, -2.64], "In87": [-2.76, -3.15, -1.21]}, "end, those over 0.1 Å from the start": {"H229": [0.39, 0.31, 0.59], "In88": [0.97, 0.25, -1.04], "Cl228": [-1.57, -0.89, -0.83], "O95": [2.66, -0.96, 0.89], "O182": [1.85, 1.68, 1.92], "O91": [2.75, 1.53, -0.7], "As80": [2.15, -1.59, -2.54], "In87": [-2.79, -3.1, -1.24], "As76": [-4.26, -1.38, -2.65]}}, "run_times": ["r²SCAN relaxation in our DFT code (227 atoms): 196 s on 16 vCPUs (AMD EPYC).", "r²SCAN single point with a search for lower states in our DFT code, 6 runs (226 to 228 atoms): 218 to 607 s each on 32 vCPUs (AMD EPYC, Intel Xeon).", "sketches of the reaction's routes from a model of springs: 4 s on 2 vCPUs (AMD EPYC).", "searches for saddles and their ends with a learned potential, and not DFT (228 atoms): 65 s on one shared H100.", "r²SCAN single point in our DFT code, 2 runs (228 atoms): 304 to 792 s each on 32 vCPUs (Intel Xeon).", "r²SCAN relaxation of a reaction's end in our DFT code, 3 runs (226 to 228 atoms): 188 to 1,010 s each on 32 vCPUs (AMD EPYC, Intel Xeon).", "r²SCAN elastic band in our DFT code (228 atoms): 164 s on one H100.", "r²SCAN relaxation of a reaction's end in our DFT code (227 atoms): 598 s on 16 vCPUs (Intel Xeon).", "HSE06 relaxation in our DFT code (227 atoms): 31 s on one H200.", "HSE06 single point with a search for lower states in our DFT code, 2 runs (226 to 227 atoms): 84 to 90 s each on one H200.", "HSE06 relaxation of a reaction's end in our DFT code (228 atoms): 5,650 s on 32 vCPUs (Intel Xeon).", "HSE06 relaxation of a reaction's end in our DFT code, 2 runs (227 to 228 atoms): 32 to 43 s each on one H100.", "HSE06 elastic band in our DFT code (228 atoms): 634 s on one H100.", "HSE06 single point with a search for lower states in our DFT code, 4 runs (227 to 228 atoms): 87 to 107 s each on one H100.", "HSE06 relaxation of a reaction's end in our DFT code (226 atoms): 36 s on one H200.", "HISS single point with a search for lower states in our DFT code, 4 runs (227 to 228 atoms): 112 to 149 s each on one H100.", "HISS single point with a search for lower states in our DFT code, 2 runs (226 to 227 atoms): 110 to 124 s each on one H200.", "RPBE single point with a search for lower states in our DFT code, 6 runs (226 to 228 atoms): 130 to 600 s each on 32 vCPUs (AMD EPYC, Intel Xeon).", "r²SCAN+rVV10 single point with a search for lower states in our DFT code, 6 runs (226 to 228 atoms): 160 to 1,290 s each on 32 vCPUs (AMD EPYC, Intel Xeon).", "LC-ωPBE single point with a search for lower states in our DFT code, 4 runs (227 to 228 atoms): 188 to 310 s each on one H100.", "LC-ωPBE single point with a search for lower states in our DFT code, 2 runs (226 to 227 atoms): 165 to 189 s each on one H200.", "r²SCAN displacements of hydrogen in our DFT code, 3 runs (228 atoms): 465 to 915 s each on 32 vCPUs (AMD EPYC, Intel Xeon)."]}